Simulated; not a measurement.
{"formula": "Sr2TiO4", "space_group": "I4/mmm", "property": "relaxed structure and ground state", "method": {"name": "revPBE", "program": "dft", "in_general": "The crystal is relaxed with density functional theory in a plane-wave PAW code, using revPBE, a GGA functional, with spin. DFT starts from a learned potential's guess (PET-MAD or PET-OMat) where that lies near the starting structure, and from the starting structure too where the guess goes far. A few collinear magnetic orders are tried wherever a moment survives, and the relaxation keeps the starting symmetry unless such an order lowers it. All this is at 0 K, for perfectly ordered crystals, without zero-point energy, spin–orbit coupling, a Hubbard U or long-range dispersion forces."}, "structure": {"cell": {"a": 3.95, "c": 12.741}, "sites": [["Sr", "4e", 0, 0, 0.3549], ["Ti", "2a", 0, 0, 0], ["O", "4c", 0, 0.5, 0], ["O", "4e", 0, 0, 0.1578]], "relaxed_in": "revPBE", "starting_structure": "a measured one from the Crystallography Open Database", "before_relaxation": {"space_group": "I4/mmm", "cell": {"a": 3.884, "c": 12.6}, "sites": [["Sr", "4e", 0, 0, 0.355], ["Ti", "2a", 0, 0, 0], ["O", "4c", 0, 0.5, 0], ["O", "4e", 0, 0, 0.152]]}}, "values": {"volume_Å3_per_atom": 14.2, "density_g_per_cm3": 4.8, "formation_energy_eV_per_atom": -2.878, "band_gap_eV": 1.97, "least_direct_gap_eV": 2.16, "magnetic_order": "none"}, "measured": ["Measured at an unlisted temperature: a = 3.884 Å and c = 12.600 Å (Miwa et al., Journal of the European Ceramic Society, 2007; COD 1517788). The relaxed volume is 4.6% larger. In the measured cell, the relaxed fractional coordinates put every atom within 0.08 Å of its measured place."], "notes_on_the_results": {"notes": ["Relaxed Sr₂TiO₄: space group I4/mmm, 7 atoms in the primitive cell, 14.20 Å³ per atom, 4.80 g/cm³", "Neighbours: Sr has 9 O (1 at 2.51, 4 at 2.71 and 4 at 2.80 Å). Ti has 6 O (4 at 1.97 and 2 at 2.01 Å) [TiO₆ octahedron]. O1 has 2 Ti at 1.97 Å (180° apart) and 4 Sr at 2.71 Å. O2 has 1 Ti at 2.01 Å and 5 Sr (1 at 2.51 and 4 at 2.80 Å). The shortest Sr–Ti distance is 3.35 Å, Sr–Sr 3.70 Å and Ti–Ti 3.95 Å.", "Formation energy: −2.878 eV per atom, from fcc Sr (space group Fm-3m, ferromagnetic in revPBE, unlike the real metal), hcp Ti (space group P6_3/mmc) and O₂ molecules.", "Magnetism: no moments survive from a start with parallel spins.", "Band gap (revPBE): 1.97 eV, indirect, from the zone-boundary point k = (0.5, 0.5, 0) to Γ. The least direct gap is 2.16 eV, at Γ. Here k is in the reciprocal axes of the conventional cell."]}, "run_times": {"this_calculation": ["revPBE single point, 2 runs (7 atoms): 4 s (100 k-points, spin-polarised) and 5 s (400 k-points) on 4 vCPUs (Intel Xeon).", "revPBE relaxation (7 atoms, 100 k-points, 8 steps): 45 s on 4 vCPUs (Intel Xeon).", "revPBE single point with band energies, 2 runs (7 atoms, 100 k-points): 2 s (bands at 14 k-points) and 7 s (bands at 60 k-points) on 4 vCPUs (Intel Xeon).", "Together these used 4.2 vCPU-minutes."]}}